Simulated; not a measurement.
{"formula": "TlHI2", "space_group": "P2_1/c", "property": "electric field gradients and quadrupole couplings", "method": {"name": "r²SCAN+rVV10", "program": "dft", "known_error": "In our tests on 74 crystals, 83 quadrupole couplings of various elements lay typically 10% from the measured ones, and within 25% four times in five, though small ones can be far off."}, "notes": ["The gradients are for atoms at rest. Vzz is the tensor's principal value of largest size. A coupling is the size of eQVzz/h, for the isotope's tabulated quadrupole moment Q (Stone, IAEA, INDC(NDS)-0833, 2021). A site's number counts its element's sites in the structure's order.", "Spin–orbit coupling is left out, which can move the gradients at and beside Tl and I. In our tests it moved some heavy elements' by next to nothing, and Bi's in Bi₂Se₃ by over half.", "We haven't compared a gradient at Tl with measurement, so the known error doesn't cover it.", "Our tests had no ²H.", "The remaining notes are on the crystal's structure and ground state.", "Without spin–orbit coupling, the gap in r²SCAN+rVV10 of a halide of Tl or Pb is typically about 10% too narrow.", "With spin–orbit coupling a gap in r²SCAN+rVV10 is usually too narrow, so it needn't be nearer the real one than the gap without."], "caution": "Some of these results are doubtful; see the notes after them.", "structure": {"cell": {"a": 7.336, "b": 8.891, "c": 8.56, "beta": 101.24}, "sites": [["Tl", "4e", 0.159, 0.0604, 0.2855], ["H", "4e", 0.4099, 0.6765, 0.6416], ["I", "4e", 0.1227, 0.7576, 0.016], ["I", "4e", 0.3927, 0.0939, 0.7532]], "relaxed_in": "r²SCAN+rVV10", "starting_structure": "a calculated one from the Alexandria database"}, "values": {"sites": {"Tl": {"Vzz_1e21_V_per_m2": 6.82, "asymmetry": 1.0}, "H": {"Vzz_1e21_V_per_m2": 0.83, "asymmetry": 0.06, "isotope": "2H", "quadrupole_coupling_size_MHz": 0.057, "highest_NQR_line_MHz": 0.044}, "I1": {"Vzz_1e21_V_per_m2": 15.3, "asymmetry": 0.49, "Vzz_axis": "towards a neighbouring H", "isotope": "127I", "quadrupole_coupling_size_MHz": 254, "highest_NQR_line_MHz": 73.0}, "I2": {"Vzz_1e21_V_per_m2": 69.9, "asymmetry": 0.19, "Vzz_axis": "towards a neighbouring H", "isotope": "127I", "quadrupole_coupling_size_MHz": 1162, "highest_NQR_line_MHz": 346}}}, "ground_state": {"method": "r²SCAN+rVV10", "program": "dft", "energy_above_hull_meV_per_atom": 46, "magnetic_order": "none"}, "notes_on_the_results": {"notes": ["By Löwdin's projections, I1's p orbital along the axis of Vzz holds 1.68 electrons, and the two across it 1.79 each on average; I2's p orbital along the axis of Vzz holds 1.33 electrons, and the two across it 1.89 each on average. These counts move charge from anions to cations, so they compare only between sites with like neighbours, and to about 0.03 electron. In our tests such counts followed large changes of a gradient, but not always those of about 10%.", "Where the asymmetry is near 1, Vzz's sign and axis say little."]}, "run_times": {"this_property": ["r²SCAN+rVV10 single point with electric field gradients (16 atoms, 72 k-points): 21 s on 16 vCPUs (Intel Xeon).", "r²SCAN+rVV10 single point (16 atoms, 72 k-points): 23 s on 16 vCPUs (Intel Xeon).", "Together these used 12 vCPU-minutes."]}}